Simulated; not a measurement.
{"formula": "LiPd(IO3)4", "space_group": "P-1", "property": "one free layer's structure and bands, and the energy to peel it off the crystal", "method": {"name": "r²SCAN+rVV10, with HSE06 for the gap that is marked so", "program": "dft", "known_error": "Layers with moments or a Hubbard U are all but untested against measurement, and in our tests of r²SCAN+rVV10 on others its exfoliation energies lay within the wide scatter of measurements for three crystals and 35% under the one measurement for a fourth, the gaps of 11 monolayers were on average a fifth narrower than tunnelling spectra give on a substrate (which itself narrows them), and the ionisation energies of three dichalcogenides were within 0.15 eV of the usual values on a substrate, so that with the narrow gaps their affinities came out 0.4 to 0.6 eV too large, while wide-gap BN's ionisation energy was 1.5 eV too small. Those tests were all without HSE06."}, "notes": ["The gap is called direct or indirect in the zone of the layer's magnetic cell.", "Here k is in the reciprocal vectors of the layer's cell.", "The layer's other figures leave out spin–orbit coupling.", "The free layer keeps the order of spins that it has within the crystal, and no other was tried.", "The shortest contact between the crystal's layers is O–O.", "The layer was relaxed with about 14 Å of vacuum between its images, keeping its symmetry, and wasn't tested for distortions or unstable vibrations. Its cell is converged to about 0.3% by its stress, with any steps made between relaxations in fixed cells.", "The space group and the ground state are the bulk crystal's, as are the sizes of the errors in the later notes, though their warnings about the method hold for the layer too.", "The remaining notes are on the crystal's structure and ground state.", "Without a U, the gap in r²SCAN+rVV10 of a compound with moments on an open d shell can be several times too narrow.", "r²SCAN+rVV10 can choose the wrong magnetic order, or give one to a crystal that really has none."], "caution": "Some of these results are doubtful; see the notes after them.", "structure": {"free_layer": {"layer_group_in_its_standard_setting": "p-1", "cell": {"a": 7.846, "b": 7.955, "gamma": 106.55}, "columns": ["element", "x", "y", "height_Å", "moment_within_its_sphere_μB"], "atoms": [["Li", 0.0, 0.0, 0.0, 0.0], ["Li", 0.5, 0.5, 0.0, 0.0], ["Pd", 0.25, 0.75, 0.0, 0.57], ["Pd", 0.75, 0.25, 0.0, -0.57], ["I", 0.1095, 0.8587, -2.854, 0.0], ["I", 0.6095, 0.3587, -2.854, 0.0], ["I", 0.1194, 0.3597, -2.201, 0.0], ["I", 0.6194, 0.8597, -2.201, 0.0], ["I", 0.3806, 0.1403, 2.201, 0.0], ["I", 0.8806, 0.6403, 2.201, 0.0], ["I", 0.3905, 0.6413, 2.854, 0.0], ["I", 0.8905, 0.1413, 2.854, 0.0], ["O", 0.1156, 0.6481, -3.464, 0.0], ["O", 0.6156, 0.1481, -3.464, 0.0], ["O", 0.3856, 0.3558, -3.343, 0.0], ["O", 0.8856, 0.8558, -3.343, 0.0], ["O", 0.1126, 0.146, -1.575, 0.02], ["O", 0.6126, 0.646, -1.575, -0.02], ["O", 0.3953, 0.8706, -1.567, 0.01], ["O", 0.8953, 0.3705, -1.567, -0.01], ["O", 0.0501, 0.7952, -1.071, 0.01], ["O", 0.5501, 0.2952, -1.071, -0.01], ["O", 0.2486, 0.4906, -0.878, 0.09], ["O", 0.7486, 0.9906, -0.878, -0.09], ["O", 0.2514, 0.0094, 0.878, 0.09], ["O", 0.7514, 0.5094, 0.878, -0.09], ["O", 0.4499, 0.7048, 1.071, 0.01], ["O", 0.9499, 0.2048, 1.071, -0.01], ["O", 0.1047, 0.6294, 1.567, 0.01], ["O", 0.6047, 0.1295, 1.567, -0.01], ["O", 0.3874, 0.354, 1.575, 0.02], ["O", 0.8874, 0.854, 1.575, -0.02], ["O", 0.1144, 0.1442, 3.343, 0.0], ["O", 0.6144, 0.6442, 3.343, 0.0], ["O", 0.3844, 0.8519, 3.464, 0.0], ["O", 0.8844, 0.3519, 3.464, 0.0]], "relaxed_in": "r²SCAN+rVV10"}, "bulk_crystal": {"cell": {"a": 4.873, "b": 6.223, "c": 8.301, "alpha": 89.89, "beta": 89.63, "gamma": 90.73}, "sites": [["Li", "1a", 0, 0, 0], ["Pd", "1c", 0, 0.5, 0], ["I", "2i", 0.0207, 0.7513, 0.6562], ["I", "2i", 0.477, 0.7571, 0.2628], ["O", "2i", 0.1477, 0.7483, 0.8693], ["O", "2i", 0.2412, -0.0215, 0.5979], ["O", "2i", 0.2461, 0.5426, 0.5849], ["O", "2i", 0.2682, 0.2447, 0.8969], ["O", "2i", 0.2599, 0.5244, 0.1877], ["O", "2i", 0.263, 0.969, 0.1885]], "relaxed_in": "r²SCAN+rVV10", "starting_structure": "a guess, made by putting other elements into another crystal's structure, and relaxing or resizing it with learned potentials"}}, "values": {"exfoliation_energy_meV_per_Å2": 37.8, "exfoliation_energy_meV_per_atom": 64, "layer_band_gap_eV": 1.15, "layer_gap_is_direct": null, "layer_least_direct_gap_eV": 1.16, "layer_least_direct_gap_at": "Γ", "layer_band_gap_hse06_eV": 2.43, "layer_band_gap_with_spin_orbit_eV": 1.14, "layer_ionisation_energy_eV": 6.25, "layer_electron_affinity_eV": 5.1, "layer_magnetic_order": "antiferromagnetic", "layer_thickness_between_outermost_nuclei_Å": 6.93, "layer_strain_when_freed_percent": {"least": -3.1, "greatest": 1.8}, "layer_spacing_in_the_crystal_Å": 8.3, "shortest_contact_between_layers_Å": 2.83}, "ground_state": {"method": "r²SCAN+rVV10", "program": "dft", "energy_above_hull_meV_per_atom": 2, "magnetic_order": "antiferromagnetic"}, "notes_on_the_results": {"notes": ["The layer's gap comes out indirect, with its valence top at k = (0.5, 0) and its conduction bottom at Γ, but by under 0.1 eV, too little for the method to settle.", "In HSE06, by the DFT code, at the same positions and without spin–orbit coupling, the layer's gap is 2.43 eV. The crystal's gap in HSE06 is 2.36 eV.", "In the DFT code's r²SCAN+rVV10, the layer's gap is 1.14 eV with spin–orbit coupling and 1.15 eV without. The run with the coupling was started with the spins along the layer's normal.", "The cell given is the layer's magnetic one, with 2 times the area of its chemical cell.", "The remaining notes are on the crystal's structure and ground state.", "The crystal's relaxation moved far from the starting structure."]}, "run_times": {"this_property": ["r²SCAN+rVV10 single point, 10 runs (36 atoms, spin-polarised): from 15 s to 64 s (both of those: 36 k-points) on 16 vCPUs, summing to 5.6 min.", "r²SCAN+rVV10 relaxation in a fixed cell, 6 runs (36 atoms, 9 k-points, spin-polarised, cell with vacuum): from 43 s to 76 s (both of those: 8 steps) on 16 vCPUs (Intel Xeon), summing to 5.7 min.", "r²SCAN+rVV10 single point with band energies, 5 runs (36 atoms, 9 k-points, spin-polarised, cell with vacuum): from 38 s (bands at 12 k-points) to 3.5 min (bands at 62 k-points) on 16 vCPUs (Intel Xeon), summing to 12 min.", "HSE06 single point with band energies, 2 runs (36 atoms, bands at 2 k-points, spin-polarised): 1.8 min (3×3×3 k-mesh) and 2.8 min (9 k-points, cell with vacuum) on 32 vCPUs (Intel Xeon).", "r²SCAN+rVV10+SOC single point with band energies (36 atoms, 9 k-points, bands at 12 k-points, cell with vacuum): 3.9 min on 16 vCPUs (Intel Xeon).", "Together these used 9.8 vCPU-hours."]}}